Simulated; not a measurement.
{"formula": "EuHfF7", "space_group": "P2_1", "property": "refractive index and optical absorption", "method": {"name": "r²SCAN by independent particles, moved to HSE06's gap, without excitons, local fields, phonons or spin–orbit coupling", "program": "dft", "known_error": "We have no test on magnets, and in our tests on 54 other crystals with direct gaps over 1.2 eV, it missed the refractive index measured below the gap by 3% on average."}, "notes": ["Spin–orbit coupling, which is left out, splits a partly filled f shell, and may change the gap and this spectrum markedly.", "The onsets share the error of HSE06's gap. We have no test on trivalent europium, whose empty 4f level may set the gap, and in our tests on three chalcogenides of divalent europium, whose gaps start from 4f levels, HSE06 was 1 to 1.5 eV narrower than the measured gap.", "The remaining notes are on the crystal's structure and ground state.", "r²SCAN puts Eu's filled 4f levels too high, which narrows the gap of a compound of divalent Eu or closes it, and its volume can be 5% too small. It also binds trivalent Eu too weakly, by about 0.6 eV for each Eu atom beyond its usual error, in our test against measurement.", "Beside the open 4f shell of trivalent Ce, Eu or Yb, the gap in r²SCAN usually opens at the 4f levels, and was 4 to 8 times too narrow in our tests on five oxides.", "With spin–orbit coupling a gap in r²SCAN is usually too narrow, so it needn't be nearer the real one than the gap without.", "r²SCAN can choose the wrong magnetic order, or give one to a crystal that really has none."], "caution": "Some of these results are doubtful; see the notes after them.", "values": {"refractive_index_at_long_wavelengths": 1.43, "electronic_permittivity": 2.06, "refractive_index_at_589_nm": 1.44, "refractive_index_at_589_nm_by_polarisation": {"at 13° from a": 1.43, "along b": 1.44, "at 26° from c": 1.45}, "birefringence_at_long_wavelengths": 0.016, "birefringence_at_589_nm": 0.017, "abbe_number": 100, "onset_of_direct_absorption_at_1_per_μm_eV": 5.12, "onset_above_band_gap_eV": 0.01, "onset_of_direct_absorption_at_10_per_μm_eV": 11.17, "direct_absorption_at_589_nm_per_μm": 0, "efficiency_of_an_ideal_solar_cell_0.5_μm_thick_by_direct_absorption_percent": 0.0}, "structure": {"cell": {"a": 6.154, "b": 5.775, "c": 8.298, "beta": 102.7}, "sites": [["Eu", "2a", 0.154, 0, 0.1878], ["Hf", "2a", 0.3142, 0.9901, 0.7254], ["F", "2a", 0.0494, 0.3125, 0.0269], ["F", "2a", 0.0703, 0.2234, 0.7132], ["F", "2a", 0.1025, 0.7216, 0.7068], ["F", "2a", 0.2649, 0.0002, 0.4795], ["F", "2a", 0.3596, 0.9855, 0.9713], ["F", "2a", 0.4483, 0.2512, 0.2661], ["F", "2a", 0.4409, 0.7258, 0.2565]], "relaxed_in": "r²SCAN", "starting_structure": "a calculated one from the Materials Project"}, "ground_state": {"method": "r²SCAN", "program": "dft", "energy_above_hull_meV_per_atom": 18, "magnetic_order": "ferromagnetic", "kind_of_order_is_decided_in_this_method": false}, "notes_on_the_results": {"notes": ["Every transition is moved up by 4.22 eV, which makes the least direct gap 5.12 eV, as in HSE06. That is also its band gap, to within 0.02 eV.", "The transition across r²SCAN's least direct gap, at Γ, is forbidden or nearly so: its Kane energy 2|p|²/m is under 0.01 eV. No transition at that point up to 3.0 eV higher has a mean Kane energy of 1 eV.", "Some polarisation reaches 1 per μm at 5.12 eV, and at 5.21 eV all of them do, a spread of 0.09 eV. The first polarisation lies along b and the last at 22° from a, 90° apart.", "Up to 12 eV, the mean ε₂, smoothed by 0.1 eV, has peaks of 0.15 at 7.3 eV and 0.34 at 11.3 eV.", "The shift exceeds the gap that it corrects, so the strength of the absorption near the edge is uncertain. Where that absorption is strong, the index is uncertain too, even at long wavelengths. In a magnet one shift for all transitions is crude, and those within an ion's own shell, which colour many such crystals, are missing. r²SCAN misplaces the f levels of Eu, so the transitions from or to them are unreliable.", "The remaining notes are on the crystal's structure and ground state.", "Its Eu has a moment of about 6 μB, which marks it as trivalent, or nearly so. The real trivalent ion has no moment in its ground state, since its orbital moment, which is left out here, cancels its spin. r²SCAN also puts its one empty majority-spin 4f level at or just above the Fermi level, which closes any real gap or makes it far too narrow.", "The magnetic order is undecided, since the lowest states are too close to rank with confidence."]}, "run_times": {"this_property": ["HSE06 single point with band energies (18 atoms, 24 k-points, bands at 4 k-points, spin-polarised): 3.3 min on 16 vCPUs (Intel Xeon).", "r²SCAN single point with independent-particle optics (18 atoms, 144 k-points, 192 bands, k·p interpolation between the k-points, spin-polarised): 2.3 min on 16 vCPUs (Intel Xeon).", "r²SCAN single point with independent-particle optics (18 atoms, 144 k-points, 1 k-point for the optics, 59 empty bands, spin-polarised): 6.2 min on 16 vCPUs (Intel Xeon).", "Together these used 3.1 vCPU-hours."]}}